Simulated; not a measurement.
{"formula": "CaAgBiF6", "space_group": "P4_2nm", "property": "refractive index and optical absorption", "method": {"name": "r²SCAN with spin–orbit coupling, by independent particles, with the shift that would give HSE06's gap without the coupling, and without excitons, local fields or phonons", "program": "dft", "known_error": "In our tests it missed 15 measured gaps of compounds of Tl, Pb or Bi by 0.4 eV on average, mostly too low, and eight refractive indices were 4% too high."}, "notes": ["Each transition is smeared by 0.1 eV, which limits how well an onset is placed.", "The remaining notes are on the crystal's structure and ground state.", "r²SCAN puts Cu's and Ag's filled d levels too high, so such a compound's gap is typically 1 to 2 eV too narrow, and can close.", "With spin–orbit coupling a gap in r²SCAN is usually too narrow, so it needn't be nearer the real one than the gap without."], "values": {"refractive_index_at_long_wavelengths": 1.6, "electronic_permittivity": 2.57, "refractive_index_at_589_nm": 1.63, "refractive_index_at_589_nm_by_polarisation": {"across c": 1.61, "along c": 1.65}, "birefringence_at_long_wavelengths": 0.039, "birefringence_at_589_nm": 0.041, "abbe_number": 36, "onset_of_direct_absorption_at_1_per_μm_eV": 4.55, "onset_above_band_gap_eV": 0.04, "onset_of_direct_absorption_at_10_per_μm_eV": 5.72, "direct_absorption_at_589_nm_per_μm": 0, "efficiency_of_an_ideal_solar_cell_0.5_μm_thick_by_direct_absorption_percent": 0.0}, "structure": {"cell": {"a": 5.298, "c": 11.082}, "sites": [["Ag", "2a", 0, 0, 0], ["Ca", "2a", 0, 0, 0.3338], ["Bi", "2a", 0, 0, 0.6653], ["F", "4c", 0.1846, 0.1846, 0.4969], ["F", "4c", 0.1998, 0.1998, 0.1816], ["F", "4c", 0.1999, 0.1999, 0.8156]], "relaxed_in": "r²SCAN", "starting_structure": "a calculated one from the Alexandria database"}, "ground_state": {"method": "r²SCAN", "program": "dft", "energy_above_hull_meV_per_atom": 88, "magnetic_order": "none"}, "notes_on_the_results": {"notes": ["Every transition is moved up by 1.41 eV, which without the coupling would make the least direct gap 5.18 eV, as in HSE06. The coupling narrows r²SCAN's least direct gap by 0.64 eV, to 3.13 eV, which the shift makes 4.55 eV. It narrows r²SCAN's band gap by 0.63 eV, and the same change turns the 5.14 eV in HSE06 into 4.51 eV.", "All polarisations reach 1 per μm together, at 4.55 eV.", "Up to 12 eV, the mean ε₂, smoothed, has peaks of 0.64 at 4.9 eV, 2.6 at 6.4 eV, 3.0 at 8.6 eV and 2.0 at 9.6 eV.", "The mean indices, the absorption, its onsets and the efficiency are from n and k averaged over the three principal polarisations, whose permittivities are the eigenvalues of the complex tensor. The electronic permittivity is the mean of those eigenvalues in the static limit, and so needn't be the mean index squared.", "Without the coupling, by the same functional and shift, absorption would reach 1 per μm at 5.27 eV, which is 0.13 eV above its band gap of 5.14 eV; the spread between polarisations would be 0.10 eV; the index at 589 nm would be 1.60; the Abbe number would be 44.6; a film's efficiency would be 0.0%."]}, "run_times": {"this_property": ["r²SCAN single point (18 atoms, 32 k-points): 13 s on 4 vCPUs (AMD EPYC).", "HSE06 single point with band energies (18 atoms, 16 k-points, bands at 7 k-points): 42 s on 16 vCPUs (AMD EPYC).", "r²SCAN+SOC single point with band energies (18 atoms, 32 k-points, with a search for the band edges over many further k-points): 21 s on 16 vCPUs (AMD EPYC).", "r²SCAN+SOC single point with independent-particle optics (18 atoms, 75 k-points, 4,800-point k-mesh for the optics, 146 empty bands): 72 min on 32 vCPUs (AMD EPYC).", "r²SCAN single point with independent-particle optics (18 atoms, 75 k-points, 4,800-point k-mesh for the optics, 73 empty bands): 8.6 min on 16 vCPUs (AMD EPYC).", "r²SCAN single point with independent-particle optics (18 atoms, 64 k-points, 73 empty bands): 6.9 min on 4 vCPUs (AMD EPYC).", "Together these used 41 vCPU-hours."]}}